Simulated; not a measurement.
{"formula": "MoSe2", "space_group": "P6_3/mmc", "property": "relaxed structure and ground state", "method": {"name": "r²SCAN", "program": "VASP 6.6.1", "in_general": "The crystal is relaxed with density functional theory in VASP, a plane-wave PAW code, using r²SCAN, a meta-GGA functional, with spin. DFT starts from a learned potential's guess (PET-MAD or PET-OMat) where that lies near the starting structure, and from the starting structure too where the guess goes far. A few collinear magnetic orders are tried wherever a moment survives, and the relaxation keeps the starting symmetry unless such an order lowers it. All this is at 0 K, for perfectly ordered crystals, without zero-point energy, spin–orbit coupling, a Hubbard U or long-range dispersion forces. VASP gives the energies, forces and stresses, and our own optimiser moves the atoms and the cell, with the stress corrected for the finite cutoff."}, "structure": {"cell": {"a": 3.32, "c": 13.652}, "sites": [["Mo", "2c", "1/3", "2/3", 0.25], ["Se", "4f", "1/3", "2/3", 0.6288]], "relaxed_in": "r²SCAN", "starting_structure": "a calculated one from the Materials Project", "before_relaxation": {"space_group": "P6_3/mmc", "cell": {"a": 3.322, "c": 13.543}, "sites": [["Mo", "2c", "1/3", "2/3", 0.25], ["Se", "4f", "1/3", "2/3", 0.6278]]}}, "values": {"volume_Å3_per_atom": 21.72, "density_g_per_cm3": 6.47, "formation_energy_eV_per_atom": -0.753, "cohesive_energy_eV_per_atom": 4.31, "band_gap_eV": 1.19, "least_direct_gap_eV": 1.47, "magnetic_order": "none"}, "measured": ["Measured at an unlisted temperature: a = 3.288 Å and c = 12.900 Å (James and Lavik, Acta Crystallographica 16, 1183, 1963; COD 2310945). The relaxed volume is 7.9% larger. Only the cell is compared, since that entry's coordinates are uncertain."], "notes_on_the_results": {"notes": ["Relaxed MoSe₂: space group P6_3/mmc, 6 atoms in the primitive cell, 21.72 Å³ per atom, 6.47 g/cm³", "Neighbours: Mo has 6 Se at 2.53 Å and 6 Mo at 3.32 Å [MoSe₆ trigonal prism]. Se has 3 Mo at 2.53 Å.", "The strongest bonds, judged by their lengths, form layers, and the shortest contact between those is Se–Se at 4.01 Å.", "Formation energy: −0.753 eV per atom, from bcc Mo (space group Im-3m) and trigonal Se (space group P3_121).", "Magnetism: no moments survive from a start with parallel spins.", "Band gap (r²SCAN): 1.19 eV, indirect, from Γ to a point near k = (0.18, 0.18, 0). The least direct gap is 1.47 eV, at K. Here k is in the reciprocal axes of the conventional cell."]}, "run_times": {"this_calculation": ["VASP, r²SCAN single point (6 atoms, 72 k-points, spin-polarised, light settings): 68 s on 4 vCPUs (AMD EPYC).", "The learned potential PET-OMat, finite-difference Hessian to precondition DFT's relaxation, 2 runs (6 atoms): 8 s each on 4 vCPUs (AMD EPYC).", "VASP, r²SCAN relaxation, 2 runs (6 atoms): 2.4 min (243 k-points, 3 steps) and 3.2 min (72 k-points, 5 steps) on 4 vCPUs (AMD EPYC).", "VASP, r²SCAN single point with band energies (6 atoms, 98 k-points, bands at 81 k-points): 1.9 min on 4 vCPUs (AMD EPYC).", "Together these used 35 vCPU-minutes."]}}